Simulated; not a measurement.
{"property": "XPS core-level shifts at a defect", "host": "hexagonal La₂O₃", "formula": "La2O3", "space_group": "P-3m1", "defect": "Si on a site of La next to Si on a site of La", "symbol": "Si_La–Si_La(0)", "charge": 0, "series": ["Core-level shifts of Si in hexagonal La₂O₃", "Core-level shifts of the host's atoms around a guest on a site of La next to Si on a site of La in hexagonal La₂O₃"], "method": "Every value is calculated by DFT, and not measured, in the plane-wave PAW program VASP 6.6.1. The cell has 120 sites, on a lattice from r²SCAN in our DFT code, with one mean-value k-point, a cutoff of 410 eV and the PAW files La, O and Si_GW. The start is the lowest state of this charge in an earlier search of many sites, shapes and spins, in r²SCAN and HSE06. Its relaxation is in the meta-GGA r²SCAN, as a closed shell. That state's bonds, charges and core levels are used to choose at most three atoms, within 5.5 Å of the defect. On that structure, r²SCAN, the screened hybrid HSE06 and the GGA PBEsol give each one's binding energy as the difference of two total energies (ΔSCF), without and with a whole core hole. Its electron leaves the cell, the valence electrons relax, and the atoms and the other core electrons are held. The hole has no spin, and there is no spin–orbit coupling. Such an energy holds a constant of the PAW file, so only its shift is given, from a reference in the same supercell. Our own code aligns each cell with the perfect one by its far atoms' core levels, and takes out the potential of a charged defect's images, as Kumagai and Oba's point charges (Phys. Rev. B 89, 195205) in the crystal's calculated static permittivity. Bader charges are from critic2, with the smooth valence density summed in the whole density's basins, so they can differ from all-electron ones. The warm-ups start from neutral atoms' density, which in a charged cell draws a harmless warning from VASP's mixer (BRMIX).", "definitions": "A positive shift is to a higher binding energy. It's that between two peaks of one sample, with one Fermi level, in the limit of few defects. A defect that moves the Fermi level also moves all the peaks together, which isn't counted. A charged defect's own potential is counted, with no screening by free carriers or by a nearby defect of the other sign. The initial-state part is from the Kohn–Sham core level in the ground state, and the screening part is the rest, which is negative where the electrons screen the hole better than at the reference. The final state is the one that an SCF with a closed shell reached, and there are no satellites, widths or intensities. Few atoms lie beside a dilute defect, so a shift doesn't show that its peak could be seen. A small v is a vacancy.", "lab_check": "This method missed its lab check, whose mark was a mean miss of 25%. On 36 shifts of a host's atom with one or two known bonds changed, r²SCAN's mean miss was 0.63 eV, or 56% of the measured shifts' mean size (59% in HSE06 and 52% in PBEsol). Of the 34 that were measured at 0.3 eV or more, it gave 33 the right sign and 1 almost no shift, but it gave the smaller shift of Si–H in silicon the wrong sign. All are lines of O, C, Si, Ge or As, so no metal's line was checked, and none was measured at a lone defect in a bulk crystal. They are of the same bond at a surface, at an interface or in a film, where its strain, screening and charge differ. Our shift was too large in 13 of the 14 where our defect was charged (mostly O–H), and too small in 15 of the 22 where it was neutral. On 6 shifts between two forms of a guest, mostly in heavily doped or implanted samples, r²SCAN's mean miss was 2.55 eV (89%), with every sign right. Most of that miss is from two shifts in SiO₂ between forms of opposite charge, which it made about 2.5 times too large.", "known_error": "In our tests in r²SCAN, a cell about twice as large moved 35 shifts at 16 charged defects by a mean 0.02 eV (1.5% of their mean size) and at most 0.08, and 12 shifts at 6 neutral ones by a mean 0.04 eV (6%) and at most 0.15, at a deep defect in silicon. A cutoff of 600 eV with harder PAW files for the light elements moved 20 shifts by a mean 0.01 eV (0.7%). Like atoms' core levels in the perfect cells differ by up to 0.04 eV, and mostly by under 0.01, so a shift of under 0.1 eV means little. Searching 61 defects again, with three times the random moves, found a lower state at 7 of their 183 stable charges (4%).", "notes": ["In our tests on a few gas molecules, the frozen core of this PAW file for Si made Si 2p shifts about 10% larger than all-electron ΔSCF's in PySCF with bonds to F or Cl, and about 20% with bonds to O."], "lines": [{"line": "Si 2p", "atom": "Si1", "which": "the defect's own Si", "neighbours_in_r²SCAN": "3 O at 1.72 to 1.81 Å and 1 La at 3.23 Å", "Bader_charge_in_r²SCAN_e": 1.79, "against": "the line of Si_La(+1) in the same crystal", "shift_eV": {"r²SCAN": -1.64, "HSE06": -1.61, "PBEsol": -1.38}, "agreement_between_methods": "The three methods agree on the sign. They span 0.26 eV, or 17% of their mean size.", "parts_in_r²SCAN_eV": {"initial_state": -1.04, "screening": -0.6}, "alignment_and_images_included_in_r²SCAN_eV": -0.2, "reference_sites_in_r²SCAN": [{"neighbours": "4 O at 1.65 to 1.68 Å", "Bader_charge_e": 3.15}]}, {"line": "Si 2p", "atom": "Si2", "which": "the defect's own Si", "neighbours_in_r²SCAN": "4 O at 1.64 to 1.67 Å", "Bader_charge_in_r²SCAN_e": 3.15, "against": "the line of Si_La(+1) in the same crystal", "shift_eV": {"r²SCAN": -0.38, "HSE06": -0.41, "PBEsol": -0.36}, "agreement_between_methods": "The three methods agree on the sign. They span 0.05 eV, or 13% of their mean size.", "parts_in_r²SCAN_eV": {"initial_state": -0.37, "screening": -0.01}, "alignment_and_images_included_in_r²SCAN_eV": -0.2, "reference_sites_in_r²SCAN": [{"neighbours": "4 O at 1.65 to 1.68 Å", "Bader_charge_e": 3.15}]}, {"line": "O 1s", "atom": "O3", "which": "the O whose bonds the defect changes most, or one of several such, which is on or near a site of its own, 1.6 Å from the nearest part of the defect", "neighbours_in_r²SCAN": "1 Si at 1.64 Å and 3 La at 2.51 to 3.27 Å", "Bader_charge_in_r²SCAN_e": -1.54, "against": "the line of O on the same kind of site in the perfect crystal", "shift_eV": {"r²SCAN": 0.8, "HSE06": 0.79, "PBEsol": 0.69}, "shift_from_the_mean_line_of_all_its_sites_eV": {"r²SCAN": 0.93, "HSE06": 0.92, "PBEsol": 0.82}, "agreement_between_methods": "The three methods agree on the sign. They span 0.11 eV, or 14% of their mean size.", "parts_in_r²SCAN_eV": {"initial_state": 0.14, "screening": 0.66}, "alignment_and_images_included_in_r²SCAN_eV": -0.23, "reference_sites_in_r²SCAN": [{"share": 0.33, "neighbours": "6 La at 2.73 Å", "Bader_charge_e": -1.44, "shift_from_the_mean_eV": -0.26}, {"is_this_atom's": true, "share": 0.67, "neighbours": "4 La at 2.37 to 2.45 Å", "Bader_charge_e": -1.36, "shift_from_the_mean_eV": 0.13}]}], "structure_in_r²SCAN": {"shape": "One Si lies 0.95 Å from a 7-fold site of La, with 3 O at 1.72 to 1.81 Å and 1 La at 3.23 Å. One Si lies 0.85 Å from a 7-fold site of La, with 4 O at 1.64 to 1.67 Å. Those two atoms are 4.10 Å apart.", "largest_force_eV_per_Å": 0.03, "triplet_above_the_closed_shell_at_this_structure_and_k_point_eV": 2.38, "nearest_and_most_shifted_atoms": {"columns": "atom, x, y and z (Å from the defect's middle), Bader charge (e), and initial-state shift (eV; La 3d, O 1s and Si 2p) from its own site in the perfect crystal, or for one of the defect's own atoms from its reference", "rows": ["Si1 1.344 -0.775 1.341 +1.79 -1.04", "Si2 -1.344 0.775 -1.341 +3.15 -0.37", "O3 -0.031 0.011 -1.957 -1.54 +0.14", "O4 -1.288 0.757 0.314 -1.52 +0.08", "O5 -1.364 2.411 -1.668 -1.56 +0.40", "O6 -2.777 -0.028 -1.635 -1.56 +0.38", "O7 0.851 -2.105 0.364 -1.54 +0.42", "O8 2.241 0.319 0.357 -1.54 +0.42", "O9 2.734 -1.561 2.204 -1.55 +0.63", "La10 2.487 0.842 3.898 +2.07 +0.09", "La11 -3.248 -0.392 1.030 +2.10 -0.01", "La12 0.531 -2.590 3.935 +2.06 +0.09", "La13 -1.266 3.009 1.058 +2.10 +0.05", "La14 2.636 -3.775 0.862 +2.09 +0.07", "La15 4.592 -0.357 0.864 +2.09 +0.02", "O16 0.695 2.390 2.496 -1.39 -0.32", "O17 -1.391 -1.943 -3.740 -1.39 -0.42", "O18 -3.678 2.052 -3.823 -1.40 -0.37", "O19 0.988 2.116 -3.799 -1.39 -0.35"]}, "references": {"Si_La(+1)": "One Si lies 0.91 Å from a 7-fold site of La, with 4 O at 1.65 to 1.68 Å."}, "primitive_cell_Å": ["3.9352 0.0000 0.0000", "-1.9676 3.4080 0.0000", "0.0000 0.0000 6.1270"], "supercell_matrix": [[2, 4, 0], [2, -2, 0], [-1, -2, -2]], "nearest_image_Å": 13.6}, "run_times": ["r²SCAN relaxation in VASP, with core levels and a triplet's single point, 2 runs (120 atoms): 2,745 to 2,974 s each on 16 vCPUs (Intel Xeon).", "r²SCAN relaxation of the perfect cell in VASP, with core levels (120 atoms): 1,021 s on 16 vCPUs (AMD EPYC).", "r²SCAN single point in VASP, and its Bader charges in critic2, 3 runs (120 atoms): 353 to 2,550 s each on 16 vCPUs (AMD EPYC).", "r²SCAN single points without a core hole and with each, in VASP, from a semilocal warm-up, 3 runs (120 atoms): 1,873 to 3,146 s each on 16 vCPUs (AMD EPYC).", "HSE06 single point without a core hole, in VASP, from a semilocal warm-up, 3 runs (120 atoms): 1,589 to 1,659 s each on 16 vCPUs (AMD EPYC, Intel Xeon).", "HSE06 single point with a core hole, in VASP, from a semilocal warm-up, 6 runs (120 atoms): 1,027 to 2,552 s each on 16 vCPUs (AMD EPYC, Intel Xeon).", "PBEsol single points without a core hole and with each, in VASP, from a semilocal warm-up, 3 runs (120 atoms): 431 to 1,007 s each on 16 vCPUs (AMD EPYC).", "PBEsol single point without a core hole, in VASP, from a semilocal warm-up (120 atoms): 292 s on 16 vCPUs (AMD EPYC)."]}